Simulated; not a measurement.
{"formula": "CaSnVF6", "space_group": "P-31c", "property": "electric field gradients and quadrupole couplings", "method": {"name": "r²SCAN+U (U = 1 eV on V)", "program": "dft", "known_error": "In our tests on 74 crystals, none a known magnet or with a U, 83 quadrupole couplings lay typically 10% from the measured ones, but small ones can be far off, and in four salts with nearly degenerate d orbitals Fe's Mössbauer splittings were mostly 1.6 to 3 times too large."}, "notes": ["The gradients are for atoms at rest. Vzz is the tensor's principal value of largest size. A coupling is the size of eQVzz/h, for the isotope's tabulated quadrupole moment Q (Stone, IAEA, INDC(NDS)-0833, 2021).", "Spin–orbit coupling is left out, which can move the gradients at and beside Sn. In our tests it moved some heavy elements' by next to nothing, and Bi's in Bi₂Se₃ by over half.", "The gradients are those of the magnetic state, whose order, uneven filling of the orbitals or slight distortion can give a site a gradient or an asymmetry that the structure's symmetry forbids. Where it makes a site's atoms differ, the largest is given. An NQR line leaves out the hyperfine field of that order, which would split it.", "The remaining notes are on the crystal's structure and ground state.", "In our tests on five chlorides and bromides, the gap in r²SCAN with a U was up to 1.5 eV too narrow. We have tested no fluoride, whose gap may be several eV too narrow.", "r²SCAN+U can choose the wrong magnetic order, or give one to a crystal that really has none."], "caution": "The crystal's structure or ground state is in some doubt; see the notes after the results.", "structure": {"cell": {"a": 5.732, "c": 9.823}, "sites": [["Ca", "2c", "1/3", "2/3", 0.25], ["Sn", "2b", 0, 0, 0], ["V", "2d", "2/3", "1/3", 0.25], ["F", "12i", 0.0217, 0.3615, 0.6361]], "relaxed_in": "r²SCAN+U (U = 1 eV on V)", "starting_structure": "a calculated one from the Alexandria database"}, "values": {"sites": {"Ca": {"Vzz_1e21_V_per_m2": 2.46, "asymmetry": 0.0, "isotope": "43Ca", "quadrupole_coupling_size_MHz": 2.43, "highest_NQR_line_MHz": 0.52}, "Sn": {"Vzz_1e21_V_per_m2": 0.47, "asymmetry": 0.0}, "V": {"Vzz_1e21_V_per_m2": 0.47, "asymmetry": 0.0, "Vzz_axis": "along c", "isotope": "51V", "quadrupole_coupling_size_MHz": 0.59, "highest_NQR_line_MHz": 0.126}, "F": {"Vzz_1e21_V_per_m2": 4.74, "asymmetry": 0.79}}}, "ground_state": {"method": "r²SCAN+U", "program": "dft", "energy_above_hull_meV_per_atom": 126, "magnetic_order": "ferromagnetic", "kind_of_order_is_decided_in_this_method": false}, "notes_on_the_results": {"notes": ["By Löwdin's projections, V's d orbitals hold 3.49 electrons, and dxy + dx²−y² − (dxz + dyz)/2 − dz² is −0.05, with z along the axis of Vzz. These counts move charge from anions to cations, so they compare only between sites with like neighbours, and to about 0.03 electron. A positive imbalance makes Vzz more positive, but uneven p orbitals, which aren't counted, often outweigh it.", "The remaining notes are on the crystal's structure and ground state.", "The magnetic order is undecided, since the lowest states are too close to rank with confidence.", "The gap depends on the order: in r²SCAN+U and on the same k-points, another state, with opposed spins and no net moment, has a gap that is 0.08 eV wider."]}, "run_times": {"this_property": ["r²SCAN+U single point with electric field gradients (18 atoms, 196 k-points, spin-polarised): 18 s on 16 vCPUs (AMD EPYC).", "r²SCAN+U single point (18 atoms, 196 k-points, spin-polarised): 21 s on 16 vCPUs (AMD EPYC).", "Together these used 10 vCPU-minutes."]}}